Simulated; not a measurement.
{"formula": "C5H10F2N2", "space_group": "C2/c", "property": "effective masses", "method": {"name": "r²SCAN+rVV10 without spin–orbit coupling or phonons, as the bare bands' conductivity masses, averaged over each edge's carriers at 300 K", "program": "The DFT code and BoltzTraP2 26.3.1"}, "notes": ["A carrier's mass is the harmonic mean over directions.", "The distance to the next band is the least at one k-point, among the states within 0.1 eV of the edge.", "Coordinates of k are in the reciprocal axes of the conventional cell.", "The remaining notes are on the crystal's structure and ground state.", "In a crystal of molecules, the gap in r²SCAN+rVV10 was typically 35 to 45% narrower than by G₀W₀ in our tests."], "caution": "Some of these results are doubtful; see the notes after them.", "values": {"electron_mass_mₑ": 2.1, "electron_masses_by_direction_mₑ": {"at 9° from [10−1]": 0.99, "at 8° from [101]": 3.7, "along b": 5.9}, "electron_density_of_states_mass_mₑ": 5.4, "effective_density_of_conduction_states_at_300_K_per_cm3": 3.1e+20, "conduction_bottom_at": "near k = (0.25, 0, 0.34)", "distance_to_the_next_conduction_band_eV": 0.07, "hole_mass_mₑ": 4.3, "hole_masses_by_direction_mₑ": {"at 11° from c": 1.8, "at 11° from the normal to the bc plane": 10, "along b": 21}, "hole_density_of_states_mass_mₑ": 8.1, "effective_density_of_valence_states_at_300_K_per_cm3": 5.7e+20, "valence_top_at": "Γ", "distance_to_the_next_valence_band_eV": 0.08}, "structure": {"cell": {"a": 10.07, "b": 5.993, "c": 10.168, "beta": 96.78}, "sites": [["C", "4e", 0, 0.0632, 0.25], ["C", "8f", 0.0561, 0.3004, 0.8068], ["C", "8f", 0.2009, 0.0119, 0.4047], ["H", "8f", 0.0168, 0.3272, 0.902], ["H", "8f", 0.1338, 0.4232, 0.7959], ["H", "8f", 0.1571, 0.0172, 0.4984], ["H", "8f", 0.2111, 0.4051, 0.0839], ["H", "8f", 0.2322, 0.1796, 0.3801], ["N", "8f", 0.1079, 0.0735, 0.7964], ["F", "8f", 0.0357, 0.2142, 0.1546]], "relaxed_in": "r²SCAN+rVV10", "starting_structure": "a measured one from the Crystallography Open Database"}, "ground_state": {"method": "r²SCAN+rVV10", "program": "dft", "energy_above_hull_meV_per_atom": 262, "magnetic_order": "none"}, "notes_on_the_results": {"notes": ["The remaining notes are on the crystal's structure and ground state.", "Its volume ends 7% smaller than in the measured structure from which it began. The calculation leaves out thermal and zero-point expansion."], "on_the_method": {"known_error": "We have no test on crystals of molecules or on bands as narrow as its holes', whose masses depend strongly on the functional, and whose real carriers often hop as small polarons."}}, "run_times": {"this_property": ["r²SCAN+rVV10 single point with band energies, 7 runs (38 atoms, 36 k-points): from 5 s (bands at 2 k-points) to 27 s (bands at 274 k-points) on 16 vCPUs (AMD EPYC), summing to 1.9 min.", "BoltzTraP2, band interpolation and Boltzmann transport (38 atoms, 4 bands, 653 irreducible k-points): 24 s on 4 vCPUs (AMD EPYC).", "Together these used 31 vCPU-minutes."]}}